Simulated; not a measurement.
{"formula": "CsSeCN", "space_group": "Pnma", "property": "point defect", "of": {"defect": "S on N's site"}, "method": {"name": "r²SCAN+rVV10 supercell at one k-point, searched from several starting structures in PBEsol, corrected for its size, and set against HSE06's band edges", "program": "VASP 6.6.1, with our DFT code for the band edges and the permittivity, and pydefect 0.10.1 for the correction"}, "notes": ["Charges from +3 to −3 were calculated, in a supercell of 48 atoms whose images lie 10.3 Å apart. There, at one mean-value k-point, away from Γ, VASP relaxed 21 defect structures with PBEsol, and then, with r²SCAN+rVV10, the best at each charge that the defect held. A relaxation stops, often at its first step in the second functional, once it is predicted to gain under 4 meV more in the first or 8 meV in the second, and that gain is counted. One that runs out of steps may have up to 50 meV left. The size correction (after Kumagai and Oba) uses a static permittivity of 4.5 to 5.8 by axis.", "Only the nearest neighbours are listed, so longer bonds may be left out.", "The remaining notes are on the crystal's structure and ground state.", "The gap in r²SCAN+rVV10 is typically 20 to 30% too narrow, by our tests."], "caution": "Some of these results are doubtful; see the notes after them.", "values": {"stable_charges": null, "transition_levels": null, "formation_energy_with_fermi_level_at_valence_band_top_eV": null, "formation_energy_with_fermi_level_in_mid_gap_eV": null}, "structure": {"cell": {"a": 8.086, "b": 6.3, "c": 8.483}, "sites": [["Cs", "4c", 0.1803, 0.25, 0.1147], ["C", "4c", 0.1828, 0.25, 0.5564], ["N", "4c", 0.2968, 0.25, 0.4703], ["Se", "4c", 0.0156, 0.25, 0.6939]], "relaxed_in": "r²SCAN+rVV10", "starting_structure": "a calculated one from the Open Quantum Materials Database"}, "ground_state": {"method": "r²SCAN+rVV10", "program": "our DFT code", "energy_above_hull_meV_per_atom": 125, "magnetic_order": "none"}, "notes_on_the_results": {"notes": ["The band edges are HSE06's, by our DFT code, 4.9 eV apart. Aligned by the mean electrostatic potential, HSE06's valence-band top lies 0.34 eV below r²SCAN+rVV10's, and its conduction-band bottom 0.37 eV above r²SCAN+rVV10's, whose gap is 4.22 eV with the supercell's settings. Unless it is said below, a deep level stays put while those edges move, so its depth changes by that edge's shift.", "The defect's levels aren't settled, since at a charge of +3 and −3 the whole cell rearranged. Started from the same rearrangement, the perfect supercell gains nothing that matters in PBEsol, so the rearrangement is the defect's own, and reaches too far for this cell.", "The study goes on without counting those runs of the defect, so none of the numbers below is settled. That leaves no calculated state at a charge of +3 and −3, though one there may be stable. It may lie far lower, so any formation energy below may be far too high, and any charge beyond those that were calculated is a guess. As the Fermi level rises through the gap, the defect's charge goes from +1 to 0, then −1, then −2. (+1/0) lies 1.93 eV above the valence-band top and 3.00 eV below the conduction-band bottom. (0/−1) lies 2.13 eV above the valence-band top and 2.80 eV below the conduction-band bottom. (−1/−2) lies 4.24 eV above the valence-band top and 0.69 eV below the conduction-band bottom.", "At a charge of +1, it has 1 C at 1.55 Å, where N had 1 C at 1.18 Å. At a charge of 0, with one unpaired electron and 60% of the atoms' spin on one C, it has 1 C at 1.61 Å, where N had 1 C at 1.18 Å. At a charge of −1, it has 1 C at 1.69 Å, where N had 1 C at 1.18 Å, and lies 0.5 Å off the site, and one Se atom has moved 0.9 Å towards the defect's site. At a charge of −2, with one unpaired electron and 76% of the atoms' spin on one C, it has 1 C at 1.73 Å, where N had 1 C at 1.18 Å, and lies 0.5 Å off the site, and one C atom has moved 0.8 Å off its site.", "Formation energy, not settled: 1.82 eV with the Fermi level in mid-gap (0.21 eV at the valence-band top and −1.34 eV at the conduction-band bottom), with chemical potentials, counted from the elements at 0 K, of −0.36 eV for S and 0.00 eV for N, in equilibrium with solid Cs₂Se₂ (structure by analogy), solid Cs₂S₃ from the Materials Project and solid Cs₂Se₃ from the Materials Project. By these energies the crystal can't form from N₂ at 1000 K and 1 bar (−1.03 eV for N), so, of the growths that its competing phases allow, the one that needs the least of that gas is taken, whether or not it is the best. Where the energy is below zero, the defect would form until it had moved the Fermi level. These energies put the crystal 113 meV per atom above its competing phases of other formulas, so it is taken as level with them, which narrows the chemical potentials' range or fixes them.", "At a charge of 0 the defect can capture an electron from the conduction-band bottom, which frees 2.80 eV. Its luminescence isn't settled, since its levels aren't, so these numbers are only for information. The atoms then move, by 13.2 amu^½ Å in mass-weighted distance, and give 2.18 eV to phonons, so the emission peaks at 0.61 eV. Of that relaxation, 0.39 eV is the correction for the cell's size, mostly for the ions' polarisation beyond it. The motion and its forces are only those within the cell. By the forces that set off that motion, the phonons' mean energy is 31 meV, and so the Huang–Rhys factor is 70. That makes the band 0.62 eV wide at half its height in the cold, and 0.84 eV at 300 K. The two states' parabolas cross 0.04 eV up, which is the classical barrier to capture without light. Any error in HSE06's gap passes into these energies.", "At a charge of +3 and −3 at least one starting structure didn't settle, or rearranged the whole cell, and is left out.", "These further numbers aren't settled. States at a charge of +3 and −3 aren't counted, since the whole cell rearranged. If they are counted, then by r²SCAN+rVV10's own states, at +3, +1, 0, −1, −2 and −3, the uncounted state at a charge of +3 misses being stable by 1.69 eV, and the uncounted state at a charge of −3 misses being stable by 0.61 eV."], "on_the_method": {"known_error": "Twenty donors' levels were 0.15 eV from measured ones on average, but the seven deeper than 0.1 eV were 0.4 off and the worst 1.4; formation energies were 0.5 eV off for Schottky and Frenkel pairs, nearly all in halides, and a like calculation of neutral oxygen vacancies was 0.8 eV off."}}, "run_times": {"this_property": ["Our DFT code, r²SCAN single point, 2 runs (16 atoms): 10 s (24 k-points) and 20 s (96 k-points) on 4 vCPUs (AMD EPYC).", "Our DFT code, r²SCAN single point with band energies (16 atoms, 24 k-points, bands at 58 k-points): 13 s on 16 vCPUs (AMD EPYC).", "Our DFT code, r²SCAN single point with band energies, 3 runs (16 atoms, 24 k-points): from 13 s (bands at 17 k-points) to 22 s (bands at 28 k-points) on 4 vCPUs (AMD EPYC), summing to 49 s.", "Our DFT code, HSE06 single point with band energies (16 atoms, 3×3×3 k-mesh, bands at 2 k-points): 1.8 min on 16 vCPUs (AMD EPYC).", "Our DFT code, r²SCAN single point with band energies (16 atoms, 54 k-points, bands at 4 k-points): 22 s on 4 vCPUs (AMD EPYC).", "Our DFT code, r²SCAN DFPT Γ-point phonons, permittivity and Born charges with their ground state (16 atoms, 24 k-points, further k-points of its own for the field's response): 46 s on 16 vCPUs (AMD EPYC).", "pydefect, finite-size charge corrections, 25 runs: 2 to 3 s each on 4 vCPUs, summing to 59 s.", "Its runs, timed or not, include those on the perfect crystal, and any on an element, but not those behind its hull of competing phases."]}}